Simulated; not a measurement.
{"material": "monolayer BiOCl on Re(0001)", "family": "contacts to monolayer semiconductors", "design": {"channel": "BiOCl", "contact": "Re", "face": null}, "system": "monolayer BiOCl on Re(0001)", "channel": "BiOCl", "contact": "Re", "contact_structure": "hcp", "contact_face": "(0001)", "method": "One unstrained sheet on a slab of the contact, relaxed in r²SCAN+rVV10 by our DFT code, with 0.1 eV of Gaussian smearing, from a structure that the learned potential PET-MAD had chosen and relaxed. The Fermi level and the electrostatic potential are from r²SCAN+rVV10 single points in our DFT code. The work of separation is from r²SCAN+rVV10 single points on the whole and its two parts, in our DFT code. The free sheet's HSE06 band edges, from our DFT code, with spin–orbit shifts from HSE06 runs with and without the coupling in our DFT code, are placed by the electrostatic potential at the sheet's innermost atoms. The values are the cells' weighted mean. The check against measurements used spin–orbit shifts from r²SCAN+rVV10 in VASP, and wasn't repeated with the shifts that are used here.", "check_against_measurements": {"summary": "Against published spectra of 18 monolayers on clean conductors (such as those of Bruix et al.), hole barriers were 0.20 eV off (root mean square, and 0.64 at worst), and the change from one channel to another 0.13 eV off, while three monolayer transistors' electron barriers (Xing et al. and Liu et al.) were 0.16 to 0.63 eV under the calculated ones. The change from one contact to another is much less sure: in those spectra it was 0.23 eV off, no better than predicting no change (0.20), and in devices, mostly of thicker flakes that were calculated as one sheet, it was 0.34 eV off against 0.42, a gain that rests on one laboratory's series, with only 5 of 14 large calculated changes measured at half their size or more. One more measured contact gave no result, as its relaxation didn't settle. A later comparison, with one spectrum each of MoSSe, WSSe, PtTe₂, phosphorene, arsenene and PbI₂ (such as that of Sakano et al.), was worse: their hole barriers were 0.38 eV off (0.73 for phosphorene), and a change of channel 0.41 eV, against 0.73 for predicting none. Beyond those, only the dichalcogenides of Mo and W, PtSe₂, InSe and GaSe were compared. The other properties, the metallic compounds and most of the other contacts weren't.", "properties": {"electron barrier": {"bar": "missed, with an error of 0.23 eV in a change of contact in spectra, against 0.20 for predicting no change, though it met the bar in devices and, over all the spectra, for a change of channel", "least_change_taken_as_resolved": "0.45 eV"}, "hole barrier": {"bar": "missed, with an error of 0.23 eV in a change of contact in spectra, against 0.20 for predicting no change, though it met the bar in devices and, over all the spectra, for a change of channel", "least_change_taken_as_resolved": "0.45 eV"}}, "failed": {"a barrier's change between two contacts, against spectra": "an error in a change of 0.23 eV, against a bar of 0.40 and 0.20 for predicting no change, though it beat that against devices"}}, "limits": "This is an ideal, clean and static contact to an undoped sheet, unlike a metal that is evaporated straight onto one. The free sheet's edges are moved rigidly, which leaves out the contact's screening of the gap and the mixing of their states. Barriers read from transistors can be far lower. Only pure Fe, Co and Ni have spin, and no charge density wave is looked for, though a contact's free top layer can relax into one. The sheet can shift one thin slab's work function by up to about 0.3 eV.", "caution": "Some of these results are doubtful; see the notes after them.", "definitions": "The electron barrier is the sheet's conduction edge less the Fermi level, and the hole barrier the Fermi level less its valence edge. The spacing is between the two facing planes of atoms. The work of separation parts the two without letting either relax.", "free_sheet": {"structure": "matlockite type", "lattice_A": [3.851, 3.851], "ionisation_energy_eV": 8.152, "electron_affinity_eV": 4.731}, "values": {"electron_barrier_eV": -0.415, "hole_barrier_eV": 3.837, "work_function_of_slab_underside_eV": 5.131, "vacuum_level_change_on_adding_sheet_eV": -0.783, "rigid_work_of_separation_J_per_m2": 0.513, "spacing_between_outer_planes_A": 2.671}, "cells": [{"contact_thickness": "4 planes", "contact_strains": [0.0, -0.0102], "area_A2": 103.84, "weight": 0.5, "values": {"electron_barrier_eV": -0.468, "hole_barrier_eV": 3.89, "work_function_of_slab_underside_eV": 5.114, "vacuum_level_change_on_adding_sheet_eV": -0.817, "rigid_work_of_separation_J_per_m2": 0.542, "spacing_between_outer_planes_A": 2.606}, "largest_force_eV_per_A": 0.023, "structure_from_learned_potential": {"cell_A": [[3.851, 3.851, 0.0], [-15.406, 11.554, 0.0], [0.0, 0.0, 28.537]], "symbols": ["Bi", "Cl", "Bi", "O", "O", "Cl", "Bi", "Cl", "Bi", "O", "O", "Cl", "Bi", "Cl", "Bi", "O", "O", "Cl", "Bi", "Cl", "Bi", "O", "O", "Cl", "Bi", "Cl", "Bi", "O", "O", "Cl", "Bi", "Cl", "Bi", "O", "O", "Cl", "Bi", "Cl", "Bi", "O", "O", "Cl", "Re", "Re", "Re", "Re", "Re", "Re", "Re", "Re", "Re", "Re", "Re", "Re", "Re", "Re", "Re", "Re", "Re", "Re", "Re", "Re", "Re", "Re", "Re", "Re", "Re", "Re", "Re", "Re", "Re", "Re", "Re", "Re", "Re", "Re", "Re", "Re", "Re", "Re", "Re", "Re", "Re", "Re", "Re", "Re", "Re", "Re", "Re", "Re", "Re", "Re", "Re", "Re", "Re", "Re", "Re", "Re", "Re", "Re", "Re", "Re", "Re", "Re", "Re", "Re"], "positions_A": [[-8.936, 14.678, 20.171], [-7.007, 16.603, 21.538], [-7.005, 16.6, 17.653], [-8.928, 16.601, 18.883], [-7.014, 14.676, 18.882], [-8.927, 14.676, 16.206], [-5.056, 10.798, 19.958], [-3.086, 12.68, 21.357], [-3.223, 12.817, 17.433], [-5.091, 12.776, 18.76], [-3.167, 10.837, 18.607], [-5.247, 10.991, 16.139], [-5.06, 14.649, 20.114], [-3.102, 16.539, 21.483], [-3.204, 16.646, 17.571], [-5.086, 16.602, 18.885], [-3.188, 14.68, 18.76], [-5.183, 14.782, 15.985], [-1.232, 6.997, 19.83], [0.682, 8.935, 21.251], [0.734, 8.884, 17.31], [-1.222, 8.914, 18.527], [0.718, 6.977, 18.592], [-1.187, 6.957, 15.88], [-1.212, 10.819, 19.84], [0.726, 12.734, 21.257], [0.668, 12.792, 17.321], [-1.239, 12.766, 18.602], [0.701, 10.837, 18.529], [-1.283, 10.886, 15.851], [2.596, 3.157, 20.104], [4.492, 5.117, 21.476], [4.602, 5.006, 17.563], [2.635, 5.029, 18.75], [4.552, 3.122, 18.877], [2.752, 3.014, 15.988], [2.601, 7.014, 19.942], [4.485, 8.986, 21.347], [4.622, 8.846, 17.414], [2.641, 8.901, 18.594], [4.585, 6.977, 18.746], [2.802, 6.814, 16.135], [-0.034, -0.0, 13.559], [1.922, 1.955, 13.558], [-0.732, 2.655, 13.632], [-3.399, 3.381, 13.544], [1.182, 4.59, 13.513], [-1.46, 5.318, 13.545], [-4.095, 6.016, 13.554], [-6.718, 6.737, 13.544], [-9.386, 7.456, 13.628], [-2.163, 7.934, 13.55], [-4.815, 8.641, 13.541], [-7.448, 9.368, 13.514], [-10.093, 10.118, 13.557], [-12.765, 10.836, 13.643], [-8.198, 12.012, 13.557], [-10.836, 12.756, 13.504], [-1.123, 1.123, 11.43], [0.802, 3.049, 11.43], [-1.846, 3.771, 11.43], [-4.493, 4.493, 11.43], [0.08, 5.697, 11.43], [-2.568, 6.419, 11.43], [-5.216, 7.141, 11.43], [-7.863, 7.863, 11.43], [-10.511, 8.586, 11.43], [-3.29, 9.067, 11.43], [-5.938, 9.789, 11.43], [-8.586, 10.511, 11.43], [-11.234, 11.234, 11.43], [-13.881, 11.956, 11.43], [-9.308, 13.159, 11.43], [-11.956, 13.881, 11.43], [0.0, 0.0, 9.134], [1.926, 1.926, 9.134], [-0.722, 2.648, 9.134], [-3.37, 3.37, 9.134], [1.204, 4.574, 9.134], [-1.444, 5.296, 9.134], [-4.092, 6.018, 9.134], [-6.74, 6.74, 9.134], [-9.388, 7.462, 9.134], [-2.166, 7.944, 9.134], [-4.814, 8.666, 9.134], [-7.462, 9.388, 9.134], [-10.11, 10.11, 9.134], [-12.758, 10.832, 9.134], [-8.184, 12.036, 9.134], [-10.832, 12.758, 9.134], [-1.123, 1.123, 7.0], [0.802, 3.049, 7.0], [-1.846, 3.771, 7.0], [-4.493, 4.493, 7.0], [0.08, 5.697, 7.0], [-2.568, 6.419, 7.0], [-5.216, 7.141, 7.0], [-7.863, 7.863, 7.0], [-10.511, 8.586, 7.0], [-3.29, 9.067, 7.0], [-5.938, 9.789, 7.0], [-8.586, 10.511, 7.0], [-11.234, 11.234, 7.0], [-13.881, 11.956, 7.0], [-9.308, 13.159, 7.0], [-11.956, 13.881, 7.0]]}, "structure_after_dft": {"cell_A": [[3.851, 3.851, 0.0], [-15.406, 11.554, 0.0], [0.0, 0.0, 28.537]], "symbols": ["Bi", "Cl", "Bi", "O", "O", "Cl", "Bi", "Cl", "Bi", "O", "O", "Cl", "Bi", "Cl", "Bi", "O", "O", "Cl", "Bi", "Cl", "Bi", "O", "O", "Cl", "Bi", "Cl", "Bi", "O", "O", "Cl", "Bi", "Cl", "Bi", "O", "O", "Cl", "Bi", "Cl", "Bi", "O", "O", "Cl", "Re", "Re", "Re", "Re", "Re", "Re", "Re", "Re", "Re", "Re", "Re", "Re", "Re", "Re", "Re", "Re", "Re", "Re", "Re", "Re", "Re", "Re", "Re", "Re", "Re", "Re", "Re", "Re", "Re", "Re", "Re", "Re", "Re", "Re", "Re", "Re", "Re", "Re", "Re", "Re", "Re", "Re", "Re", "Re", "Re", "Re", "Re", "Re", "Re", "Re", "Re", "Re", "Re", "Re", "Re", "Re", "Re", "Re", "Re", "Re", "Re", "Re", "Re", "Re"], "positions_A": [[-8.943, 14.682, 20.081], [-7.017, 16.608, 21.458], [-7.02, 16.61, 17.561], [-8.94, 16.608, 18.805], [-7.019, 14.687, 18.8], [-8.934, 14.678, 16.17], [-5.082, 10.823, 20.015], [-3.148, 12.742, 21.4], [-3.188, 12.781, 17.506], [-5.094, 12.772, 18.765], [-3.168, 10.838, 18.72], [-5.175, 10.922, 16.136], [-5.087, 14.68, 20.064], [-3.15, 16.593, 21.435], [-3.18, 16.625, 17.524], [-5.096, 16.61, 18.799], [-3.179, 14.686, 18.765], [-5.138, 14.717, 16.086], [-1.24, 6.983, 19.989], [0.685, 8.91, 21.377], [0.696, 8.898, 17.471], [-1.235, 8.906, 18.711], [0.694, 6.976, 18.724], [-1.281, 7.025, 16.054], [-1.235, 10.829, 19.986], [0.692, 12.755, 21.373], [0.685, 12.762, 17.456], [-1.244, 12.762, 18.719], [0.689, 10.829, 18.711], [-1.193, 10.788, 16.067], [2.608, 3.134, 20.064], [4.523, 5.069, 21.437], [4.554, 5.039, 17.528], [2.616, 5.04, 18.762], [4.538, 3.125, 18.804], [2.624, 3.105, 16.073], [2.607, 6.986, 20.017], [4.522, 8.922, 21.401], [4.562, 8.882, 17.495], [2.618, 8.9, 18.725], [4.552, 6.976, 18.761], [2.716, 6.881, 16.132], [-0.014, 0.0, 13.491], [1.928, 1.942, 13.495], [-0.741, 2.664, 13.54], [-3.378, 3.384, 13.478], [1.186, 4.59, 13.47], [-1.458, 5.304, 13.479], [-4.094, 6.018, 13.509], [-6.726, 6.746, 13.478], [-9.375, 7.448, 13.543], [-2.171, 7.946, 13.513], [-4.82, 8.651, 13.476], [-7.449, 9.375, 13.47], [-10.09, 10.116, 13.495], [-12.761, 10.834, 13.546], [-8.188, 12.018, 13.49], [-10.834, 12.759, 13.462], [-1.123, 1.123, 11.416], [0.802, 3.049, 11.416], [-1.846, 3.771, 11.416], [-4.493, 4.493, 11.416], [0.08, 5.697, 11.416], [-2.568, 6.419, 11.416], [-5.216, 7.141, 11.416], [-7.863, 7.863, 11.416], [-10.511, 8.586, 11.416], [-3.29, 9.067, 11.416], [-5.938, 9.789, 11.416], [-8.586, 10.511, 11.416], [-11.234, 11.234, 11.416], [-13.881, 11.956, 11.416], [-9.308, 13.159, 11.416], [-11.956, 13.881, 11.416], [0.0, 0.0, 9.078], [1.926, 1.926, 9.078], [-0.722, 2.648, 9.078], [-3.37, 3.37, 9.078], [1.204, 4.574, 9.078], [-1.444, 5.296, 9.078], [-4.092, 6.018, 9.078], [-6.74, 6.74, 9.078], [-9.388, 7.462, 9.078], [-2.166, 7.944, 9.078], [-4.814, 8.666, 9.078], [-7.462, 9.388, 9.078], [-10.11, 10.11, 9.078], [-12.758, 10.832, 9.078], [-8.184, 12.036, 9.078], [-10.832, 12.758, 9.078], [-1.123, 1.123, 6.993], [0.802, 3.049, 6.993], [-1.846, 3.771, 6.993], [-4.493, 4.493, 6.993], [0.08, 5.697, 6.993], [-2.568, 6.419, 6.993], [-5.216, 7.141, 6.993], [-7.863, 7.863, 6.993], [-10.511, 8.586, 6.993], [-3.29, 9.067, 6.993], [-5.938, 9.789, 6.993], [-8.586, 10.511, 6.993], [-11.234, 11.234, 6.993], [-13.881, 11.956, 6.993], [-9.308, 13.159, 6.993], [-11.956, 13.881, 6.993]]}}, {"contact_thickness": "5 planes", "contact_strains": [0.0, -0.0102], "area_A2": 103.84, "weight": 0.5, "values": {"electron_barrier_eV": -0.362, "hole_barrier_eV": 3.784, "work_function_of_slab_underside_eV": 5.148, "vacuum_level_change_on_adding_sheet_eV": -0.75, "rigid_work_of_separation_J_per_m2": 0.484, "spacing_between_outer_planes_A": 2.736}, "largest_force_eV_per_A": 0.025, "structure_from_learned_potential": {"cell_A": [[3.851, 3.851, 0.0], [-15.406, 11.554, 0.0], [0.0, 0.0, 30.803]], "symbols": ["Bi", "Cl", "Bi", "O", "O", "Cl", "Bi", "Cl", "Bi", "O", "O", "Cl", "Bi", "Cl", "Bi", "O", "O", "Cl", "Bi", "Cl", "Bi", "O", "O", "Cl", "Bi", "Cl", "Bi", "O", "O", "Cl", "Bi", "Cl", "Bi", "O", "O", "Cl", "Bi", "Cl", "Bi", "O", "O", "Cl", "Re", "Re", "Re", "Re", "Re", "Re", "Re", "Re", "Re", "Re", "Re", "Re", "Re", "Re", "Re", "Re", "Re", "Re", "Re", "Re", "Re", "Re", "Re", "Re", "Re", "Re", "Re", "Re", "Re", "Re", "Re", "Re", "Re", "Re", "Re", "Re", "Re", "Re", "Re", "Re", "Re", "Re", "Re", "Re", "Re", "Re", "Re", "Re", "Re", "Re", "Re", "Re", "Re", "Re", "Re", "Re", "Re", "Re", "Re", "Re", "Re", "Re", "Re", "Re", "Re", "Re", "Re", "Re", "Re", "Re", "Re", "Re", "Re", "Re", "Re", "Re", "Re", "Re", "Re", "Re"], "positions_A": [[-20.504, 22.313, 22.217], [-18.534, 24.198, 23.621], [-18.667, 24.328, 19.692], [-20.53, 24.297, 21.02], [-18.619, 22.342, 20.867], [-20.682, 22.506, 18.399], [-16.698, 18.492, 22.113], [-14.785, 20.433, 23.532], [-14.731, 20.374, 19.593], [-16.688, 20.404, 20.807], [-14.746, 18.471, 20.879], [-16.664, 18.437, 18.154], [-16.675, 22.321, 22.112], [-14.733, 24.234, 23.53], [-14.789, 24.285, 19.592], [-16.692, 24.27, 20.874], [-14.764, 22.328, 20.805], [-16.744, 22.369, 18.124], [-12.845, 14.667, 22.38], [-10.949, 16.619, 23.751], [-10.847, 16.522, 19.837], [-12.817, 16.535, 21.025], [-10.889, 14.64, 21.148], [-12.699, 14.531, 18.257], [-12.856, 18.513, 22.225], [-10.97, 20.482, 23.63], [-10.838, 20.346, 19.697], [-12.823, 20.395, 20.875], [-10.869, 18.484, 21.029], [-12.657, 18.326, 18.404], [-8.942, 10.766, 22.372], [-6.982, 12.655, 23.744], [-7.088, 12.765, 19.827], [-8.966, 12.722, 21.143], [-7.073, 10.795, 21.013], [-9.067, 10.903, 18.244], [-8.965, 14.642, 22.434], [-7.037, 16.564, 23.803], [-7.041, 16.57, 19.913], [-8.962, 16.566, 21.148], [-7.042, 14.647, 21.142], [-8.956, 14.652, 18.466], [-0.033, 0.0, 15.806], [1.921, 1.957, 15.812], [-0.734, 2.653, 15.879], [-3.389, 3.387, 15.787], [1.181, 4.59, 15.764], [-1.454, 5.323, 15.803], [-4.102, 6.012, 15.805], [-6.717, 6.74, 15.799], [-9.388, 7.456, 15.874], [-2.168, 7.928, 15.801], [-4.811, 8.646, 15.784], [-7.448, 9.367, 15.765], [-10.093, 10.118, 15.809], [-12.768, 10.835, 15.89], [-8.198, 12.014, 15.804], [-10.838, 12.756, 15.755], [-1.123, 1.123, 13.672], [0.802, 3.049, 13.672], [-1.846, 3.771, 13.672], [-4.493, 4.493, 13.672], [0.08, 5.697, 13.672], [-2.568, 6.419, 13.672], [-5.216, 7.141, 13.672], [-7.863, 7.863, 13.672], [-10.511, 8.586, 13.672], [-3.29, 9.067, 13.672], [-5.938, 9.789, 13.672], [-8.586, 10.511, 13.672], [-11.234, 11.234, 13.672], [-13.881, 11.956, 13.672], [-9.308, 13.159, 13.672], [-11.956, 13.881, 13.672], [0.0, 0.0, 11.413], [1.926, 1.926, 11.413], [-0.722, 2.648, 11.413], [-3.37, 3.37, 11.413], [1.204, 4.574, 11.413], [-1.444, 5.296, 11.413], [-4.092, 6.018, 11.413], [-6.74, 6.74, 11.413], [-9.388, 7.462, 11.413], [-2.166, 7.944, 11.413], [-4.814, 8.666, 11.413], [-7.462, 9.388, 11.413], [-10.11, 10.11, 11.413], [-12.758, 10.832, 11.413], [-8.184, 12.036, 11.413], [-10.832, 12.758, 11.413], [-1.123, 1.123, 9.135], [0.802, 3.049, 9.135], [-1.846, 3.771, 9.135], [-4.493, 4.493, 9.135], [0.08, 5.697, 9.135], [-2.568, 6.419, 9.135], [-5.216, 7.141, 9.135], [-7.863, 7.863, 9.135], [-10.511, 8.586, 9.135], [-3.29, 9.067, 9.135], [-5.938, 9.789, 9.135], [-8.586, 10.511, 9.135], [-11.234, 11.234, 9.135], [-13.881, 11.956, 9.135], [-9.308, 13.159, 9.135], [-11.956, 13.881, 9.135], [0.0, 0.0, 7.0], [1.926, 1.926, 7.0], [-0.722, 2.648, 7.0], [-3.37, 3.37, 7.0], [1.204, 4.574, 7.0], [-1.444, 5.296, 7.0], [-4.092, 6.018, 7.0], [-6.74, 6.74, 7.0], [-9.388, 7.462, 7.0], [-2.166, 7.944, 7.0], [-4.814, 8.666, 7.0], [-7.462, 9.388, 7.0], [-10.11, 10.11, 7.0], [-12.758, 10.832, 7.0], [-8.184, 12.036, 7.0], [-10.832, 12.758, 7.0]]}, "structure_after_dft": {"cell_A": [[3.851, 3.851, 0.0], [-15.406, 11.554, 0.0], [0.0, 0.0, 30.803]], "symbols": ["Bi", "Cl", "Bi", "O", "O", "Cl", "Bi", "Cl", "Bi", "O", "O", "Cl", "Bi", "Cl", "Bi", "O", "O", "Cl", "Bi", "Cl", "Bi", "O", "O", "Cl", "Bi", "Cl", "Bi", "O", "O", "Cl", "Bi", "Cl", "Bi", "O", "O", "Cl", "Bi", "Cl", "Bi", "O", "O", "Cl", "Re", "Re", "Re", "Re", "Re", "Re", "Re", "Re", "Re", "Re", "Re", "Re", "Re", "Re", "Re", "Re", "Re", "Re", "Re", "Re", "Re", "Re", "Re", "Re", "Re", "Re", "Re", "Re", "Re", "Re", "Re", "Re", "Re", "Re", "Re", "Re", "Re", "Re", "Re", "Re", "Re", "Re", "Re", "Re", "Re", "Re", "Re", "Re", "Re", "Re", "Re", "Re", "Re", "Re", "Re", "Re", "Re", "Re", "Re", "Re", "Re", "Re", "Re", "Re", "Re", "Re", "Re", "Re", "Re", "Re", "Re", "Re", "Re", "Re", "Re", "Re", "Re", "Re", "Re", "Re"], "positions_A": [[-20.582, 22.283, 22.374], [-18.65, 24.205, 23.76], [-18.679, 24.23, 19.853], [-20.594, 24.219, 21.115], [-18.666, 22.3, 21.088], [-20.657, 22.394, 18.444], [-16.727, 18.437, 22.349], [-14.803, 20.368, 23.736], [-14.803, 20.364, 19.83], [-16.729, 20.364, 21.083], [-14.794, 18.433, 21.081], [-16.762, 18.474, 18.462], [-16.732, 22.292, 22.349], [-14.798, 24.214, 23.737], [-14.806, 24.216, 19.828], [-16.738, 24.226, 21.086], [-14.802, 22.29, 21.084], [-16.699, 22.249, 18.494], [-12.886, 14.586, 22.399], [-10.973, 16.519, 23.781], [-10.944, 16.499, 19.869], [-12.881, 16.498, 21.109], [-10.958, 14.577, 21.141], [-12.897, 14.517, 18.458], [-12.886, 18.44, 22.368], [-10.962, 20.371, 23.756], [-10.94, 20.344, 19.843], [-12.869, 20.356, 21.083], [-10.95, 18.428, 21.106], [-12.768, 18.355, 18.437], [-9.032, 10.732, 22.402], [-7.102, 12.646, 23.783], [-7.118, 12.67, 19.873], [-9.042, 12.659, 21.142], [-7.118, 10.733, 21.117], [-9.109, 10.726, 18.484], [-9.039, 14.579, 22.42], [-7.113, 16.507, 23.8], [-7.114, 16.504, 19.891], [-9.035, 16.501, 21.142], [-7.118, 14.582, 21.143], [-9.014, 14.594, 18.46], [-0.009, 0.006, 15.706], [1.937, 1.955, 15.736], [-0.741, 2.656, 15.782], [-3.38, 3.389, 15.702], [1.181, 4.593, 15.697], [-1.456, 5.31, 15.713], [-4.096, 6.013, 15.737], [-6.723, 6.751, 15.712], [-9.386, 7.45, 15.783], [-2.182, 7.946, 15.736], [-4.819, 8.652, 15.701], [-7.446, 9.372, 15.7], [-10.08, 10.126, 15.734], [-12.765, 10.83, 15.787], [-8.182, 12.021, 15.706], [-10.832, 12.76, 15.69], [-1.123, 1.123, 13.61], [0.802, 3.049, 13.61], [-1.846, 3.771, 13.61], [-4.493, 4.493, 13.61], [0.08, 5.697, 13.61], [-2.568, 6.419, 13.61], [-5.216, 7.141, 13.61], [-7.863, 7.863, 13.61], [-10.511, 8.586, 13.61], [-3.29, 9.067, 13.61], [-5.938, 9.789, 13.61], [-8.586, 10.511, 13.61], [-11.234, 11.234, 13.61], [-13.881, 11.956, 13.61], [-9.308, 13.159, 13.61], [-11.956, 13.881, 13.61], [0.0, 0.0, 11.34], [1.926, 1.926, 11.34], [-0.722, 2.648, 11.34], [-3.37, 3.37, 11.34], [1.204, 4.574, 11.34], [-1.444, 5.296, 11.34], [-4.092, 6.018, 11.34], [-6.74, 6.74, 11.34], [-9.388, 7.462, 11.34], [-2.166, 7.944, 11.34], [-4.814, 8.666, 11.34], [-7.462, 9.388, 11.34], [-10.11, 10.11, 11.34], [-12.758, 10.832, 11.34], [-8.184, 12.036, 11.34], [-10.832, 12.758, 11.34], [-1.123, 1.123, 9.077], [0.802, 3.049, 9.077], [-1.846, 3.771, 9.077], [-4.493, 4.493, 9.077], [0.08, 5.697, 9.077], [-2.568, 6.419, 9.077], [-5.216, 7.141, 9.077], [-7.863, 7.863, 9.077], [-10.511, 8.586, 9.077], [-3.29, 9.067, 9.077], [-5.938, 9.789, 9.077], [-8.586, 10.511, 9.077], [-11.234, 11.234, 9.077], [-13.881, 11.956, 9.077], [-9.308, 13.159, 9.077], [-11.956, 13.881, 9.077], [0.0, 0.0, 6.948], [1.926, 1.926, 6.948], [-0.722, 2.648, 6.948], [-3.37, 3.37, 6.948], [1.204, 4.574, 6.948], [-1.444, 5.296, 6.948], [-4.092, 6.018, 6.948], [-6.74, 6.74, 6.948], [-9.388, 7.462, 6.948], [-2.166, 7.944, 6.948], [-4.814, 8.666, 6.948], [-7.462, 9.388, 6.948], [-10.11, 10.11, 6.948], [-12.758, 10.832, 6.948], [-8.184, 12.036, 6.948], [-10.832, 12.758, 6.948]]}}], "notes_on_the_results": {"notes": ["in the slab's own method the sheet's conduction edge lies at −0.20 eV from the Fermi level, so with 0.1 eV of smearing electrons enter that band and hold the Fermi level there; the electron barrier uses HSE06's edge with its spin–orbit shift, which lies at −0.21 eV from that one", "a negative electron barrier means that there is none, and its size is overstated, by up to 0.21 eV, since in the slab's own method, which has no spin–orbit coupling, that band begins to fill so much later", "some of the sheet's atoms lie about a bond's length from the contact's, so mixed states may lie in its gap"]}, "run_times": ["starting structure from the learned potential PET-MAD, 2 runs (106 to 122 atoms): 51 to 66 s each on 16 vCPUs (AMD EPYC, Intel Xeon).", "r²SCAN+rVV10 relaxation in our DFT code, 2 runs (106 to 122 atoms): 525 to 2,655 s each on 60 vCPUs (AMD EPYC).", "r²SCAN+rVV10 single point in our DFT code, 2 runs (106 to 122 atoms): 272 to 313 s each on 60 vCPUs (AMD EPYC).", "r²SCAN+rVV10 single points on the whole and its two parts in our DFT code, 2 runs (106 to 122 atoms): 200 to 226 s each on 60 vCPUs (AMD EPYC).", "HSE06 run on the free sheet of BiOCl for its spin–orbit shifts, without the coupling, started from r²SCAN, in our DFT code (6 atoms): 737 s on 16 vCPUs (Intel Xeon).", "HSE06 run on the free sheet of BiOCl for its spin–orbit shifts, with the coupling, started from r²SCAN, in our DFT code (6 atoms): 1,462 s on 16 vCPUs (Intel Xeon)."]}